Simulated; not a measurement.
{"formula": "NaTl(SO4)2", "space_group": "C2/m", "property": "effective masses", "method": {"name": "r²SCAN without spin–orbit coupling or phonons, as the bare bands' conductivity masses, averaged over each edge's carriers at 300 K", "program": "The DFT code and BoltzTraP2 26.3.1", "known_error": "In our tests against HSE06 with spin–orbit coupling, r²SCAN's mean masses were 8% off for the electrons of 12 semiconductors and 13% off for the holes of nine, which were mostly too light."}, "notes": ["A carrier's mass is the harmonic mean over directions.", "The distance to the next band is the least at one k-point, among the states within 0.1 eV of the edge.", "Coordinates of k are in the reciprocal axes of the conventional cell.", "The remaining notes are on the crystal's structure and ground state.", "The gap in r²SCAN is typically 20 to 30% too narrow, by our tests."], "values": {"electron_mass_mₑ": 1.3, "electron_masses_by_direction_mₑ": {"along b": 0.62, "along a": 1.9, "along c": 5.1}, "electron_density_of_states_mass_mₑ": 2.0, "effective_density_of_conduction_states_at_300_K_per_cm3": 7.2e+19, "conduction_bottom_at": "Γ", "distance_to_the_next_conduction_band_eV": 4.63, "hole_mass_mₑ": 2.7, "hole_masses_by_direction_mₑ": {"along b": 1.8, "at 3° from [101]": 2.9, "at 10° from [10−1]": 5.2}, "hole_density_of_states_mass_mₑ": 2.8, "effective_density_of_valence_states_at_300_K_per_cm3": 1.2e+20, "valence_top_at": "zone-boundary point k = (1, 0, 0)", "distance_to_the_next_valence_band_eV": 0.12}, "structure": {"cell": {"a": 8.247, "b": 5.374, "c": 7.325, "beta": 89.16}, "sites": [["Na", "2a", 0, 0, 0], ["Tl", "2c", 0, 0, 0.5], ["S", "4i", 0.3601, 0, 0.2688], ["O", "4i", 0.2618, 0, 0.1084], ["O", "4i", 0.2673, 0, 0.4449], ["O", "8j", 0.0323, 0.2741, 0.7312]], "relaxed_in": "r²SCAN", "starting_structure": "a calculated one, made by putting other elements into a structure from the Materials Project or the Crystallography Open Database and relaxing it with the learned potential PET-OMat"}, "ground_state": {"method": "r²SCAN", "program": "dft", "energy_above_hull_meV_per_atom": 0, "magnetic_order": "none"}, "run_times": {"this_property": ["r²SCAN single point with band energies, 5 runs (12 atoms, 64 k-points): from 9 s (bands at 101 k-points) to 21 s (bands at 320 k-points) on 16 vCPUs, summing to 69 s.", "BoltzTraP2, band interpolation and Boltzmann transport (12 atoms, 5 bands, 612 irreducible k-points): 9 s on 4 vCPUs (AMD EPYC).", "Together these used 19 vCPU-minutes."]}}